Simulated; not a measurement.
{"formula": "ZrO2", "space_group": "P2_1/c", "property": "point defect", "of": {"defect": "Y on Zr's site"}, "method": {"name": "HSE06 supercell at one k-point, with the atoms relaxed from where r²SCAN left them after a search in PBEsol, and corrected for its size, with r²SCAN's changes of energy in a larger supercell of 144 atoms", "program": "VASP 6.6.1, with our DFT code for the band gap and the permittivities, and pydefect 0.10.1 for the correction", "known_error": "Only two deep acceptors' levels were checked, which were 0.06 and 0.13 eV deeper than measured; those tests had no larger supercell and no relaxation in the hybrid. This method failed a later check on impurities of many sorts, though it would have passed without the cases in Ge. It missed 11 of 52 measured levels, and we allowed at most a fifth. With each missed one put at a band edge, it was off by 17% of the gap on average, and a guess of mid-gap by 24%. That leaves out 54 more, which it hadn't settled or hadn't been run for. Of the 33 in hosts other than Ge it missed 2, and was off by 9%, against that guess's 24%."}, "notes": ["Charges from +3 to −1 were calculated, in a supercell of 72 atoms whose images lie 9.6 Å apart. There, at one mean-value k-point, away from Γ, VASP relaxed 54 defect structures with PBEsol, and then, with r²SCAN, the best at each charge that the defect held. A relaxation stops, often at its first step in the second functional, once it is predicted to gain under 4 meV more in the first or 8 meV in the second, and that gain is counted. One that runs out of steps may have up to 50 meV left. The size correction (after Kumagai and Oba) uses a static permittivity of 17 to 23 by axis.", "This Y has no valence electron left to give once the defect's charge is −1, so at +1 the further holes are on the host's atoms. Only the nearest neighbours are listed, so longer bonds may be left out.", "The remaining notes are on the crystal's structure and ground state.", "The gap in r²SCAN is typically 20 to 30% too narrow, by our tests."], "caution": "Some of these results are doubtful; see the notes after them.", "values": {"host_band_gap_eV": 5.26, "stable_charges": null, "transition_levels": [{"charges": "+2/+1", "above_valence_band_eV": null, "below_conduction_band_eV": null}, {"charges": "+1/-1", "above_valence_band_eV": null, "below_conduction_band_eV": null}]}, "structure": {"cell": {"a": 5.154, "b": 5.225, "c": 5.332, "beta": 99.41}, "sites": [["Zr", "4e", 0.2239, 0.0422, 0.2903], ["O", "4e", 0.0503, 0.7427, 0.5222], ["O", "4e", 0.4313, 0.1674, 0.6551]], "relaxed_in": "r²SCAN", "starting_structure": "a measured one from the Crystallography Open Database"}, "ground_state": {"method": "r²SCAN", "program": "our DFT code", "energy_above_hull_meV_per_atom": 0, "magnetic_order": "none"}, "notes_on_the_results": {"notes": ["VASP then relaxed the perfect cell and five of the defect's structures in HSE06, on the same lattice. The perfect cell's atoms moved by up to 0.01 Å, which gained 0.03 eV, and the defect's structures were given the same moves beforehand. The valence-band top is the perfect cell's highest level, moved by r²SCAN's step from its k-point to the true top. The gap of 5.26 eV is HSE06's by our DFT code on r²SCAN's structure, plus the 0.05 eV by which relaxing widened it at the cell's k-point.", "The study in r²SCAN has these doubts. At a charge of +1, but for the move of the valence-band top to HSE06's, holes are bound hardly more deeply than in the perfect crystal, if at all, and may lie on the host. So that charge isn't counted. Whether a charge more positive than −1 is stable isn't known, since that turns on an energy that this method can't give. The hybrid started only from its structures, so a level beside a charge of +1 isn't settled here either.", "With r²SCAN, VASP also relaxed the states that are stable or nearly so in a larger supercell, of 144 atoms whose images lie 12.5 Å apart, and corrected them likewise. That changed their energies by +0.07 eV at +1, −0.01 eV at 0 and −0.02 eV at −1. HSE06 wasn't run in that cell, and its energies at those charges are given the same changes.", "As the Fermi level rises through the gap, the defect's charge seems to go from +2 to +1, then −1. (+2/+1) isn't settled, and came out 0.43 eV above the valence-band top and 4.83 eV below the conduction-band bottom. (+1/−1) isn't settled, and came out 0.90 eV above the valence-band top and 4.35 eV below the conduction-band bottom. It takes more than one electron at once (negative U), and there the charge 0 lies 0.38 eV higher.", "Counting from the valence-band top, the study from r²SCAN's energies, in HSE06's gap of 5.21 eV on r²SCAN's structure, has (+1/−1) at 0.77 eV. Not all of that study's levels are settled.", "At a charge of −1, it has 7 O at 2.17 to 2.36 Å, where Zr had 7 O at 2.05 to 2.27 Å. At a charge of +1, it has 7 O at 2.18 to 2.32 Å, where Zr had 7 O at 2.05 to 2.27 Å, and one O atom has moved 1.0 Å off its site, and two O have formed a bond of 1.47 Å. At a charge of +2, with one unpaired electron and 71% of the atoms' spin on two O, it has 7 O at 2.17 to 2.39 Å, where Zr had 7 O at 2.05 to 2.27 Å, and one O atom has moved 1.1 Å off its site, and two O have formed a bond of 1.41 Å.", "At a charge of +3 the run of a structure that isn't among the stable ones in r²SCAN didn't finish soundly, and is left out.", "The defect's own relaxation in HSE06 gained 0.14 eV at +2, 0.04 eV at +1, 0.01 eV at 0 and 0.00 eV at −1.", "The following capture's numbers are only for information, and aren't settled, since one of its two states isn't counted as stable. At a charge of 0 the defect can capture an electron from the conduction-band bottom, which frees 4.74 eV. The atoms then move, by 2.4 amu^½ Å in mass-weighted distance, and give 1.27 eV to phonons, so the emission peaks at 3.47 eV. Of that relaxation, 0.34 eV is the correction for the cell's size, mostly for the ions' polarisation beyond it. The motion and its forces are only those within the cell. By the forces that set off that motion, the phonons' mean energy is 52 meV, and so the Huang–Rhys factor is 24. That makes the band 0.61 eV wide at half its height in the cold, and 0.69 eV at 300 K. The two states' parabolas cross 2.4 eV up, which is the classical barrier to capture without light. Any error in HSE06's gap passes into these energies. This capture is at the level (0/−1), 0.52 eV above the valence-band top and 4.74 eV below the conduction-band bottom. That isn't among the levels above, since the state at a charge of 0 misses being stable by 0.38 eV where it comes nearest. In that state, with one unpaired electron and 70% of the atoms' spin on one O, it has 7 O at 2.17 to 2.35 Å, where Zr had 7 O at 2.05 to 2.27 Å.", "HSE06 often makes so wide a gap too narrow, by a few tenths of an eV or, in the widest, by over 2 eV, so levels may lie further from one edge or both than is given, and one just inside the true gap may be missed.", "This defect has settled charges or levels only in r²SCAN, so no other functional confirms them. The defect wasn't calculated in DD-RSH-CAM.", "Across a series of dopants on Zr's site in this crystal, r²SCAN, HSE06 and DD-RSH-CAM mostly agree on the trend of the levels that all three give as values. Among 13 dopants, 30 pairs of those levels have the same charges and lie at least 5% of the gap apart in some functional, and all three put 29 of these pairs in the same order. That leaves out any level that one of them doesn't settle, on which they may agree less. On whether a dopant can turn positive, negative, both or neither anywhere in the gap, they agree for 10 of the 10 whose stable charges all three give."]}, "run_times": {"this_property": ["Our DFT code, r²SCAN single point (12 atoms, 72 k-points): 8 s on 4 vCPUs (AMD EPYC).", "Our DFT code, HSE06 single point with band energies (12 atoms, 40 k-points, bands at 5 k-points): 29 s on 16 vCPUs (AMD EPYC).", "Our DFT code, r²SCAN single point with band energies (12 atoms, 126 k-points, bands at 4 k-points): 7 s on 4 vCPUs (AMD EPYC).", "Our DFT code, r²SCAN DFPT Γ-point phonons, permittivity and Born charges with their ground state (12 atoms, 72 k-points, further k-points of its own for the field's response): 28 s on 16 vCPUs (Intel Xeon).", "pydefect, finite-size charge corrections, 71 runs: 2 to 4 s each on 4 vCPUs (AMD EPYC), summing to 3.3 min.", "Its runs, timed or not, include those on the perfect crystal, and the semilocal search for the defect's structures."]}}